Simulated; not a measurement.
{"formula": "Ag4SnP10", "space_group": "R3m", "property": "Seebeck coefficient against doping and temperature", "of": {"carriers": "holes"}, "method": {"name": "Boltzmann equation at a constant relaxation time, on r²SCAN's bands with spin–orbit coupling", "program": "The DFT code and BoltzTraP2 26.3.1", "known_error": "In our tests on six undoped semimetals at 300 K, it had the wrong sign in four, and missed the measured coefficients by 9 to 177 μV/K. In later tests with the DFT code on ScAs and WSi₂, whose bands overlap by over 1 eV, it had the right signs, and missed their small coefficients by up to 7 μV/K. Our only test on a doped crystal whose bands overlap by over 0.1 eV in r²SCAN was Cu₃SbSe₄, which is really a semiconductor, and there it missed measured coefficients by up to 340 μV/K."}, "notes": ["BoltzTraP2 interpolated the bands from 288 k-points that symmetry leaves distinct, and misses further points near the edges by about 1 meV.", "Each mass is that of one parabolic band with as many holes and the same conductivity or Seebeck coefficient. Those are of the holes alone, and count the undoped crystal's own among them.", "The values without an axis are for grains of all orientations side by side.", "While one sign of carrier conducts, the coefficient depends on how the relaxation time changes with energy, and not on its length. The second set of values has scattering in proportion to the density of states, which in doped crystals missed measurements by more, nearly always falling short, and sometimes had the wrong sign. Among undoped semimetals it had the measured sign in CoSi, NbP, NbAs, TaAs and ScAs, but on r²SCAN's bands not in Fe₂VAl.", "Doping only moves the Fermi level in the static crystal's bands, which is crude at 10²¹ per cm³. Phonon drag and polarons are left out, and whether the crystal can be so doped or so heated isn't calculated."], "caution": "Some of these results are doubtful; see the notes after them.", "structure": {"cell": {"a": 7.491, "c": 18.731}, "sites": [["Ag", "3a", 0, 0, 0], ["Ag", "9b", 0.1359, 0.8641, 0.463], ["Sn", "3a", 0, 0, 0.5859], ["P", "3a", 0, 0, 0.1308], ["P", "9b", 0.1544, 0.8456, 0.329], ["P", "9b", 0.1745, 0.8255, 0.8341], ["P", "9b", 0.1746, 0.8254, 0.9504]], "relaxed_in": "r²SCAN", "starting_structure": "a calculated one, made by putting other elements into a structure from the Materials Project or the Crystallography Open Database and relaxing it with the learned potential PET-OMat"}, "values": {"net_doping_per_cm3": [1e+18, 1e+19, 1e+20, 1e+21], "seebeck_coefficient_microvolt_per_K": {"300 K": [4, 6, 19, 25], "600 K": [0, 4, 32, 51], "900 K": [-11, -6, 33, 73]}, "seebeck_coefficient_with_scattering_by_density_of_states_microvolt_per_K": {"300 K": [-26, -23, -6, -10], "600 K": [-50, -48, -27, -16], "900 K": [-51, -52, -46, -22]}, "seebeck_coefficient_by_axis_microvolt_per_K": {"a": {"300 K": [14, 16, 26, 24], "600 K": [17, 21, 46, 48], "900 K": [10, 15, 53, 67]}, "c": {"300 K": [-24, -23, -12, 29], "600 K": [-47, -46, -26, 73], "900 K": [-67, -66, -42, 115]}}, "conductivity_over_relaxation_time_1e18_per_ohm_m_s": {"300 K": [8.4, 8.5, 9.8, 33], "600 K": [9.2, 9.3, 10, 32], "900 K": [11, 11, 11, 31]}, "conductivity_over_relaxation_time_by_axis_1e18_per_ohm_m_s": {"a": {"300 K": [9.3, 9.5, 12, 44], "600 K": [10, 10, 12, 43], "900 K": [12, 12, 13, 41]}, "c": {"300 K": [6.7, 6.5, 5.3, 9.4], "600 K": [7.5, 7.2, 5.9, 10], "900 K": [8.7, 8.5, 7.0, 12]}}, "undoped_seebeck_coefficient_microvolt_per_K": {"300 K": 4, "600 K": -1, "900 K": -11}, "undoped_seebeck_coefficient_with_scattering_by_density_of_states_microvolt_per_K": {"300 K": -26, "600 K": -50, "900 K": -51}, "undoped_seebeck_coefficient_by_axis_microvolt_per_K": {"a": {"300 K": 14, "600 K": 17, "900 K": 10}, "c": {"300 K": -24, "600 K": -47, "900 K": -68}}, "undoped_conductivity_over_relaxation_time_1e18_per_ohm_m_s": {"300 K": 8.4, "600 K": 9.2, "900 K": 11}, "undoped_conductivity_over_relaxation_time_by_axis_1e18_per_ohm_m_s": {"a": {"300 K": 9.2, "600 K": 10, "900 K": 12}, "c": {"300 K": 6.7, "600 K": 7.5, "900 K": 8.7}}, "undoped_carriers_of_each_sign_per_cm3": {"300 K": 4.4e+19, "600 K": 5.2e+19, "900 K": 6.7e+19}, "fermi_level_below_the_valence_band_top_eV": {"300 K": [0.11, 0.12, 0.2, 0.55], "600 K": [0.1, 0.1, 0.19, 0.53], "900 K": [0.08, 0.09, 0.17, 0.5]}, "conductivity_mass_in_electron_masses": {"300 K": [0.4, 0.4, 0.46, 0.86], "600 K": [0.44, 0.45, 0.49, 0.87], "900 K": [0.5, 0.51, 0.55, 0.91]}, "seebeck_mass_in_electron_masses": {"300 K": [0.4, 0.4, 0.42, 0.82], "600 K": [0.42, 0.42, 0.45, 0.86], "900 K": [0.46, 0.46, 0.49, 0.87]}, "highest_power_factor_over_relaxation_time_1e10_W_per_m_K2_s": {"300 K": 2.0, "600 K": 8.3, "900 K": 16}, "doping_at_that_power_factor_per_cm3": {"300 K": 1e+21, "600 K": 1e+21, "900 K": 1e+21}, "seebeck_coefficient_at_that_power_factor_microvolt_per_K": {"300 K": 25, "600 K": 51, "900 K": 73}, "overlap_of_these_bands_eV": 0.33}, "ground_state": {"method": "r²SCAN", "program": "dft", "energy_above_hull_meV_per_atom": 5, "magnetic_order": "none"}, "notes_on_the_results": {"notes": ["The undoped crystal's own electrons and holes change the coefficient by 10 μV/K or more up to 10²⁰ per cm³ at 300 K, up to 10²⁰ at 600 K and up to 10²⁰ at 900 K, and the second set's often at heavier doping and lower temperature too. Those values, of which some even have their sign reversed, hang on the overlap, and on giving electrons and holes the same relaxation time. r²SCAN can close a real gap. HSE06 gives these bands no gap.", "The bands have an overlap of 0.33 eV, against an overlap of 0.33 eV without spin–orbit coupling. A narrow gap or an overlap can change much with the method, and these results with it.", "Within 0.3 eV of their top, the valence bands have maxima at Γ (one valley).", "If the real crystal has a gap, even HSE06 may leave it too narrow or closed, since the structure was relaxed without one, which can move the bonds that set it.", "The undoped values hang on the overlap, and the coefficient above all on the assumption that electrons and holes have the same relaxation time. At 300 K the two sets disagree even in its sign, so the bands alone don't settle it.", "The highest power factor is sought among the dopings of 10¹⁷ to 10²¹ per cm³ that give the coefficient the carriers' own sign, and leave the Fermi level within 0.5 eV of the overlap. At 300, 600 and 900 K it is still rising at one of those limits. At 300, 600 and 900 K its coefficient is under 100 μV/K in size, so the carriers' own conduction of heat would leave a poor thermoelectric."]}, "run_times": {"this_property": ["r²SCAN+SOC single point with band energies, 4 runs (15 atoms, 6×6×6 k-mesh): from 20 s (bands at 27 k-points) to 80 s (bands at 98 k-points) on 16 vCPUs, summing to 3.1 min.", "BoltzTraP2, band interpolation and Boltzmann transport (15 atoms, 20 bands, 288 irreducible k-points): 8 s on 4 vCPUs (AMD EPYC).", "BoltzTraP2, band interpolation and search for valleys (15 atoms, 20 bands, 288 irreducible k-points): 5 s on 4 vCPUs (AMD EPYC).", "Together these used 51 vCPU-minutes."]}}